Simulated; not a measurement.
{"formula": "BaAl2Te4", "space_group": "I422", "property": "orbital make-up of the electronic states", "method": {"name": "r²SCAN+rVV10, with Löwdin's projections of the states", "program": "our DFT code", "known_error": "In our tests on 61 crystals, our DFT code and VASP agreed within 0.05 eV on a centre and 1 point on a share nine times in ten, but another choice of orbitals often changes a share by 10 to 60% of itself, and typically moves a centre by 0.1 eV, or by 0.3 for an early metal's d and 0.7 for a metal's p."}, "notes": ["Our DFT code projects the states on free atoms' orbitals, made orthogonal by Löwdin's method, and our own script averages over energy, so counts and shares are approximate.", "A shell's centre is the mean energy of the middle 80% of its filled states, over all its element's atoms, and its marks are the means around their 10% and 90% points. Its count includes its share of the bonds, so a formally empty shell has one too.", "Energies are from the valence-band top, and states are counted down to −17 eV. A shell may have gaps between its marks, so its centre is a mean and needn't be a level. Weight in a distant band can pull a mark far out, and the centre too.", "The shares of the highest filled and the lowest empty state are means over any states that are degenerate with them. Those within 0.3 eV can differ, since a flatter band nearby can outweigh that state.", "The empty d shell of Ba is projected on for the shares, and not for the counts.", "The d shell of Ba is wide enough to take in part of the neighbours' states, so its weight in the filled states can be too high.", "These states are calculated without spin–orbit coupling, which would split Ba 5p and Te 5p.", "The remaining notes are on the crystal's structure and ground state.", "The crystal lies 9 meV per atom above another structure of this formula, a measured one (COD 1536649) in space group P4/nbm.", "The gap in r²SCAN+rVV10 is typically 20 to 30% too narrow, by our tests.", "With spin–orbit coupling a gap in r²SCAN+rVV10 is usually too narrow, so it needn't be nearer the real one than the gap without."], "caution": "Some of these results are doubtful; see the notes after them.", "structure": {"cell": {"a": 8.564, "c": 6.699}, "sites": [["Ba", "2a", 0, 0, 0], ["Al", "4c", 0, 0.5, 0], ["Te", "8j", 0.1676, 0.6676, 0.25]], "relaxed_in": "r²SCAN+rVV10", "starting_structure": "a calculated one from the Materials Project"}, "values": {"filled_shells": {"Ba 5p": {"electrons_per_atom": 6.0, "centre_eV": -13.0, "lower_mark_eV": -13.1, "upper_mark_eV": -12.6}, "Al 3p": {"electrons_per_atom": 1.8, "centre_eV": null, "lower_mark_eV": null, "upper_mark_eV": -1.2}, "Te 5s": {"electrons_per_atom": 1.7, "centre_eV": -10.28, "lower_mark_eV": -11.2, "upper_mark_eV": -6.4}, "Te 5p": {"electrons_per_atom": 4.7, "centre_eV": -1.71, "lower_mark_eV": -4.2, "upper_mark_eV": -0.4}}, "shares_within_0.3_eV_of_the_valence_band_top_percent": {"Te 5p": 92, "Al 3p": 3, "Ba 5d": 2, "the rest": 2}, "shares_within_0.3_eV_of_the_conduction_band_bottom_percent": {"Te 5p": 24, "Ba 5d": 22, "Al 3p": 2, "the rest": 53}, "shares_of_the_highest_filled_state_percent": {"Te 5p": 88, "Al 3p": 10, "the rest": 2}, "shares_of_the_lowest_empty_state_percent": {"Te 5p": 23, "Ba 5d": 22, "the rest": 55}}, "ground_state": {"method": "r²SCAN+rVV10", "program": "our DFT code", "energy_above_hull_meV_per_atom": 9, "magnetic_order": "none"}, "notes_on_the_results": {"notes": ["Part of Al 3p lies far down, among the s bands, which pull its lower mark down to −10.6 eV, and can pull its centre too, which comes out at −4.60 eV, so neither is given as a value.", "The highest energy at which Ba 5p holds most of the states is −12.89 eV, and the next band begins 1.25 eV above that.", "The rest of the states lies in shells that aren't named, such as most elements' outer s, or in no orbital, as between the atoms. At the conduction-band bottom it is so large that the named shells are a poor description. Most metals' empty p shells aren't projected on, so their neighbours' counts and shares take in part of that weight."]}, "run_times": {"this_property": ["Our DFT code, r²SCAN+rVV10 single point with density of states, 2 runs (7 atoms, 5×5×5 k-mesh, 11×11×11 k-mesh for the density of states): 20 to 22 s each on 16 vCPUs (AMD EPYC).", "Of these, the runs added for the analysis of the shells (methods run: r²SCAN+rVV10) used 5.3 vCPU-minutes.", "Of these, the runs added for the analysis of the band edges (methods run: r²SCAN+rVV10) used 5.9 vCPU-minutes.", "A calculation may also rest on runs that weren't added for it."]}}